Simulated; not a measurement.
{"material": "amorphous Si₇₅H₁₆B₉ at 2.284 g/cm³", "family": "covalent amorphous films", "design": {"base": "Si", "second": "H", "second_percent": 16, "third": "B", "third_percent": 9, "fourth": null, "fourth_percent": 0, "packing": 101}, "nominal_atomic_percent": {"B": 9.0, "H": 16.0, "Si": 75.0}, "method": "Learned potentials (NEPs) cooled 6 melts of about 112 atoms (starting temperature 2200 to 2400 K) at 4.8 to 340 K/ps, at the design's density. Of several coolings of each, the amorphous one of lowest energy was annealed by the learned potential PET-MAD. The amorphous ones were 6 from NEP89. r²SCAN+rVV10 then relaxed each glass's atoms at 0 K. Springs hindered gas molecules from forming while it was hot, and where there is Si they also hinder any O from bonding to C or H. The density is an input. So fast a quench leaves far more dangling bonds than a real film has, and the composition may really crystallise or unmix. VASP then calculated the cells in r²SCAN+rVV10 at one k-point, without spin. A cell counts as relaxed if no force is over 0.15 eV/Å. A learned potential proposes how the ions follow a strain or a field, and directions in which it slides are pinned. That can leave one cell's modulus a fifth too high. The moduli are Voigt's averages, an upper bound. Neighbours are counted within 0.4 Å of the sum of their covalent radii but not across four-membered rings, and their means are over the atoms other than hydrogen. The mean bond length averages each kind of bond's median, and leaves out bonds to hydrogen. The formation energy is from the elements' crystals and molecules, whose runs had their own cutoff and k-meshes, with no correction. The electrons' responses are plain r²SCAN's. The spectrum is of independent electrons on a finer mesh, with the empty bands raised by HSE06's shift. The index is at 633 nm, from ε∞ in a finite field, with that spectrum's dispersion. A defect's absorption can pull a cell's index below √ε∞.", "check_against_measurements": {"summary": "Against measurements on deposited films, at their measured densities, this method's mean error, and its root-mean-square error in a change, were: Young's modulus 15% high and 31% (9 cases, and 4 with no value); index 31% high and 76% (10 cases, and 7 with no value); dielectric constant κ 4% low and 23% (13 cases, and 1 with no value). Over amorphous materials of all sorts, they were 1% high and 2% for 50 bond lengths, and 1% high and 13% for 53 coordination numbers. The index did no better than predicting no change. No formation energy or thermal conductivity was compared.", "properties": {"Young's modulus": {"bar": "missed, with an error in a change of 31%, against a bar of 22% and 143% for predicting no change", "least_change_taken_as_resolved": "37%"}, "dielectric constant κ": {"bar": "missed, with an error in a change of 23%, against a bar of 15% and 40% for predicting no change", "least_change_taken_as_resolved": "27%"}, "mean bond length": {"bar": "missed, with an error in a change of 2.7% among films, against a bar of 2% and 22% for predicting no change", "least_change_taken_as_resolved": "4%"}, "mean coordination number": {"bar": "missed, with an error in a change of 13% (15% among films), against a bar of 10% and 69% for predicting no change", "least_change_taken_as_resolved": "17%"}}, "failed": {"refractive index": "an error in a change of 76%, against a bar of 3.5% and 18% for predicting no change"}}, "caution": "Some of these results are doubtful; see the notes after them.", "density_g_per_cm3": {"mean": 2.284, "standard_error": 0.0, "cells": 6}, "youngs_modulus_gpa": {"mean": 109.737, "standard_error": 2.469, "cells": 6}, "mean_coordination": {"mean": 4.085, "standard_error": 0.015, "cells": 6}, "mean_bond_length_angstrom": {"mean": 2.287, "standard_error": 0.003, "cells": 6}, "formation_energy_ev_per_atom": {"mean": 0.254, "standard_error": 0.004, "cells": 6}, "pressure_gpa": {"mean": 1.613, "standard_error": 0.2, "cells": 6}, "reuss_lower_bound_on_youngs_modulus_gpa": 106.25, "neighbours": {"B": {"B": {"number": 1.133, "median_distance_angstrom": 1.751}, "H": {"number": 1.0, "median_distance_angstrom": 1.215}, "Si": {"number": 2.383, "median_distance_angstrom": 2.024}}, "H": {"B": {"number": 0.556, "median_distance_angstrom": 1.215}, "Si": {"number": 0.574, "median_distance_angstrom": 1.5}}, "Si": {"B": {"number": 0.284, "median_distance_angstrom": 2.024}, "H": {"number": 0.123, "median_distance_angstrom": 1.5}, "Si": {"number": 3.627, "median_distance_angstrom": 2.349}}}, "notes_on_the_results": {"remarks": ["Cell 1 gave no response to a field. The electrons didn't reach self-consistency.", "Cell 3 gave no response to a field. Its gap in r²SCAN is under 0.25 eV, which is too narrow for a finite field.", "Cell 4 gave no response to a field. Its gap in r²SCAN is under 0.25 eV, which is too narrow for a finite field.", "Cell 2's response to a field is kept, but is doubtful. Its gap in r²SCAN is under 0.25 eV on the spectrum's finer mesh, and defect levels often inflate such a cell's ε∞, which here is 18.1.", "HSE06's highest filled and lowest empty levels at Γ, which may be a defect's, lie 0.63, 0.57, 0.37, 0.34 eV apart in the cells. It puts the six levels on each side of the gap 0.34 eV further apart, on average, than r²SCAN does."]}, "run_times": ["melt and quenches on learned NEPs in LAMMPS, and an anneal on PET-MAD-S 1.6, 6 runs (112 atoms): 2,799 to 5,933 s each on 4 vCPUs (AMD EPYC, Intel Xeon).", "r²SCAN+rVV10 relaxation in VASP, 6 runs (112 atoms): 277 to 946 s each on 16 vCPUs (AMD EPYC, Intel Xeon).", "r²SCAN response to a field in VASP, with no result, 3 runs: 72 to 3,354 s each on 16 vCPUs (AMD EPYC, Intel Xeon).", "r²SCAN+rVV10 elastic constants in VASP, 6 runs (112 atoms): 661 to 1,033 s each on 16 vCPUs (AMD EPYC, Intel Xeon).", "HSE06 levels in VASP, 4 runs (112 atoms): 66 to 121 s each on 16 vCPUs (AMD EPYC).", "r²SCAN optical spectrum in VASP, 4 runs (112 atoms): 276 to 544 s each on 16 vCPUs (AMD EPYC, Intel Xeon).", "r²SCAN response to a field in VASP (112 atoms): 1,642 s on 16 vCPUs (AMD EPYC).", "r²SCAN+rVV10 force constants in VASP (112 atoms): 434 s on 16 vCPUs (AMD EPYC)."]}